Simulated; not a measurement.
{"formula": "Cu2GaSbS4", "space_group": "Pmn2_1", "property": "electric field gradients and quadrupole couplings", "method": {"name": "r²SCAN", "program": "dft", "known_error": "In our tests on 74 crystals, 83 quadrupole couplings of various elements lay typically 10% from the measured ones, and within 25% four times in five, though small ones can be far off."}, "notes": ["The gradients are for atoms at rest. Vzz is the tensor's principal value of largest size. A coupling is the size of eQVzz/h, for the isotope's tabulated quadrupole moment Q (Stone, IAEA, INDC(NDS)-0833, 2021). A site's number counts its element's sites in the structure's order.", "Spin–orbit coupling is left out, which can move the gradients at and beside Sb. In our tests it moved some heavy elements' by next to nothing, and Bi's in Bi₂Se₃ by over half.", "The remaining notes are on the crystal's structure and ground state.", "r²SCAN puts Cu's and Ag's filled d levels too high, so such a compound's gap is typically 0.6 to 1.1 eV too narrow, and can close."], "caution": "Some of these results are doubtful; see the notes after them.", "structure": {"cell": {"a": 7.801, "b": 6.525, "c": 6.525}, "sites": [["Cu", "4b", 0.2479, 0.1736, 0], ["Ga", "2a", 0, 0.3195, 0.4976], ["Sb", "2a", 0, 0.6622, 0.9985], ["S", "2a", 0, 0.2931, 0.8517], ["S", "2a", 0, 0.6584, 0.4285], ["S", "4b", 0.2253, 0.1476, 0.3503]], "relaxed_in": "r²SCAN", "starting_structure": "a calculated one from the Alexandria database"}, "values": {"sites": {"Cu": {"Vzz_1e21_V_per_m2": 1.06, "asymmetry": 0.65, "Vzz_axis": "at 61° to its shortest bond (to S)", "isotope": "63Cu", "quadrupole_coupling_size_MHz": 5.65, "highest_NQR_line_MHz": 3.02}, "Ga": {"Vzz_1e21_V_per_m2": -2.87, "asymmetry": 0.0, "isotope": "69Ga", "quadrupole_coupling_size_MHz": 11.8, "highest_NQR_line_MHz": 5.92}, "Sb": {"Vzz_1e21_V_per_m2": 5.4, "asymmetry": 0.42, "isotope": "121Sb", "quadrupole_coupling_size_MHz": 70.9, "highest_NQR_line_MHz": 20.6}, "S1": {"Vzz_1e21_V_per_m2": 6.42, "asymmetry": 0.83, "isotope": "33S", "quadrupole_coupling_size_MHz": 10.8, "highest_NQR_line_MHz": 5.97}, "S2": {"Vzz_1e21_V_per_m2": 5.21, "asymmetry": 0.48, "isotope": "33S", "quadrupole_coupling_size_MHz": 8.74, "highest_NQR_line_MHz": 4.54}, "S3": {"Vzz_1e21_V_per_m2": -5.82, "asymmetry": 0.76, "isotope": "33S", "quadrupole_coupling_size_MHz": 9.77, "highest_NQR_line_MHz": 5.33}}}, "ground_state": {"method": "r²SCAN", "program": "dft", "energy_above_hull_meV_per_atom": 113, "magnetic_order": "none"}, "notes_on_the_results": {"notes": ["By Löwdin's projections, Cu's d orbitals hold 9.79 electrons, and dxy + dx²−y² − (dxz + dyz)/2 − dz² is 0.00, with z along the axis of Vzz. These counts move charge from anions to cations, so they compare only between sites with like neighbours, and to about 0.03 electron. A positive imbalance makes Vzz more positive, but uneven p orbitals, which aren't counted, often outweigh it.", "Where the asymmetry is near 1, Vzz's sign and axis say little."]}, "run_times": {"this_property": ["r²SCAN single point with electric field gradients (16 atoms, 120 k-points): 48 s on 4 vCPUs (Intel Xeon).", "r²SCAN single point (16 atoms, 120 k-points): 68 s on 4 vCPUs (Intel Xeon).", "Together these used 7.7 vCPU-minutes."]}}